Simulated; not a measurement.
{"formula": "P4O7S", "space_group": "P-1", "property": "band gap under pressure", "method": {"name": "r²SCAN+rVV10, from cells of slightly less and more volume with the shape and atoms relaxed, at 0 K", "program": "dft", "known_error": "In our tests of r²SCAN on nine mostly stiff crystals without moments, the gap's dE/d ln V was on average 1.0 eV from the measured one and its dE/dP 7 meV per GPa, though a soft crystal's error per GPa can be many times that."}, "notes": ["Its molecules, chains or layers are only weakly bound to one another, so the modulus, and any slope per GPa, is rough.", "The remaining notes are on the crystal's structure and ground state.", "In a crystal of molecules, the gap in r²SCAN+rVV10 was typically 35 to 45% narrower than by G₀W₀ in our tests."], "structure": {"cell": {"a": 6.654, "b": 7.1, "c": 7.942, "alpha": 92.94, "beta": 104.65, "gamma": 94.32}, "sites": [["P", "2i", 0.132, 0.2692, 0.2765], ["P", "2i", 0.2063, 0.0244, 0.8504], ["P", "2i", 0.2387, 0.7493, 0.5907], ["P", "2i", 0.2765, 0.6424, 0.9452], ["O", "2i", -0.0078, 0.7093, 0.5639], ["O", "2i", 0.034, 0.0455, 0.2027], ["O", "2i", 0.0219, 0.6189, 0.8708], ["O", "2i", 0.256, 0.2229, 0.9113], ["O", "2i", 0.2795, 0.9657, 0.6788], ["O", "2i", 0.3078, 0.8798, 0.9844], ["O", "2i", 0.337, 0.6325, 0.7531], ["S", "2i", 0.3409, 0.7116, 0.3925]], "relaxed_in": "r²SCAN+rVV10", "starting_structure": "a calculated one from the Materials Project"}, "values": {"gap_slope_with_pressure_meV_per_GPa": -153, "gap_slope_with_log_volume_eV": 1.78, "least_direct_gap_slope_with_log_volume_eV": 1.79, "hydrostatic_bulk_modulus_GPa": 11.6}, "ground_state": {"method": "r²SCAN+rVV10", "program": "dft", "energy_above_hull_meV_per_atom": 80, "band_gap_eV": 4.3, "magnetic_order": "none"}, "notes_on_the_results": {"notes": ["With 2% less and more volume (steps of 0.02 in ln V), and the shape and atoms relaxed, the pressure changes by +0.25 and −0.21 GPa, which is a bulk modulus of 11.6 GPa. Each 1% of volume changes a by 0.41%, b by 0.29% and c by 0.42%, and the angles too.", "The r²SCAN+rVV10 gap changes by −35 meV when squeezed and by +36 meV when stretched, so dE/d ln V is 1.78 eV and dE/dP is −152.8 meV per GPa.", "The least direct gap changes by −37 meV when squeezed and by +35 meV when stretched, so its dE/d ln V is 1.79 eV and its dE/dP is −154.3 meV per GPa."]}, "run_times": {"this_property": ["r²SCAN+rVV10 relaxation in a fixed cell, 11 runs (24 atoms, 120 k-points): from 17 s (4 steps) to 99 s (9 steps) on 16 vCPUs, summing to 11 min.", "r²SCAN+rVV10 single point with band energies, 3 runs (24 atoms, 36 k-points, bands at 77 k-points): 8 to 22 s each on 16 vCPUs, summing to 49 s.", "Together these used 3.1 vCPU-hours."]}}